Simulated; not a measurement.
{"formula": "Co2GeP", "space_group": "P2_1/c", "property": "electric field gradients and quadrupole couplings", "method": {"name": "r²SCAN", "program": "dft", "known_error": "In our tests on 74 crystals, 83 quadrupole couplings of various elements lay typically 10% from the measured ones, and within 25% four times in five, though small ones can be far off."}, "notes": ["The gradients are for atoms at rest. Vzz is the tensor's principal value of largest size. A coupling is the size of eQVzz/h, for the isotope's tabulated quadrupole moment Q (Stone, IAEA, INDC(NDS)-0833, 2021). A site's number counts its element's sites in the structure's order."], "caution": "Some of these results are doubtful; see the notes after them.", "values": {"sites": {"Co1": {"Vzz_1e21_V_per_m2": 1.15, "asymmetry": 0.53, "Vzz_axis": "at 54° to its shortest bond (to P)", "isotope": "59Co", "quadrupole_coupling_size_MHz": 11.6, "highest_NQR_line_MHz": 2.42}, "Co2": {"Vzz_1e21_V_per_m2": -1.63, "asymmetry": 0.24, "Vzz_axis": "towards a neighbouring Ge", "isotope": "59Co", "quadrupole_coupling_size_MHz": 16.5, "highest_NQR_line_MHz": 3.52}, "Ge": {"Vzz_1e21_V_per_m2": 8.27, "asymmetry": 0.88, "isotope": "73Ge", "quadrupole_coupling_size_MHz": 39.2, "highest_NQR_line_MHz": 6.11}, "P": {"Vzz_1e21_V_per_m2": -4.38, "asymmetry": 0.1}}}, "structure": {"cell": {"a": 6.582, "b": 5.726, "c": 5.067, "beta": 90.08}, "sites": [["Co", "4e", 0.0992, 0.2024, 0.497], ["Co", "4e", 0.3415, 0.7036, 0.0005], ["Ge", "4e", 0.3812, 0.0958, 0.1992], ["P", "4e", 0.1253, 0.5647, 0.3097]], "relaxed_in": "r²SCAN", "starting_structure": "a calculated one from the Alexandria database"}, "ground_state": {"method": "r²SCAN", "program": "dft", "energy_above_hull_meV_per_atom": 0, "magnetic_order": "none"}, "notes_on_the_results": {"notes": ["By Löwdin's projections, Co1's d orbitals hold 8.01 electrons, and dxy + dx²−y² − (dxz + dyz)/2 − dz² is +0.08, with z along the axis of Vzz; Co2's d orbitals hold 8.02 electrons, and dxy + dx²−y² − (dxz + dyz)/2 − dz² is −0.06, with z along the axis of Vzz. These counts move charge from anions to cations, so they compare only between sites with like neighbours, and to about 0.03 electron. A positive imbalance makes Vzz more positive, but uneven p orbitals, which aren't counted, often outweigh it.", "At Ge and P, a coarser mesh of k-points may change the gradient by up to a quarter, or by 0.04 × 10²¹ V/m² where it is small.", "Where the asymmetry is near 1, Vzz's sign and axis say little."]}, "run_times": {"this_property": ["r²SCAN single point with electric field gradients, 2 runs (16 atoms): 22 s (490 k-points) and 45 s (1,008 k-points) on 16 vCPUs (AMD EPYC).", "r²SCAN single point (16 atoms, 490 k-points): 34 s on 16 vCPUs (AMD EPYC).", "Together these used 27 vCPU-minutes."]}}